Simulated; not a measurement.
{"formula": "TaFeGe", "space_group": "Pnma", "property": "surface energy and work function", "of": {"face": "(0 0 1)", "termination": "Fe, with Ge at 0.57 Å beneath it as cut"}, "method": {"name": "r²SCAN on a slab", "program": "dft", "known_error": "In our r²SCAN tests on four faces of Fe and Ni, work functions were 0.25 to 1.0 eV too low, and Fe's mean surface energy matched measurement; other magnets' are untested."}, "notes": ["The slab was started in the crystal's magnetic order, and no other was tried at the face.", "The surface stress is rough: in our test on one face of a metal, it went from 0.8 to 1.9 N/m with the mesh and the thickness.", "The moments are sizes, for each element's outermost atoms, however deep those lie. Each is within a sphere whose radius is about 0.4 of its atom's shortest bond, so a change in that bond at the face changes the value by that alone.", "The slab is bare and stoichiometric. A learned potential (PET-OMat) chose its cut and starting positions, from which r²SCAN relaxed it. A reconstruction may have been missed, and no other thickness was tried.", "The values leave out spin–orbit coupling.", "The remaining notes are on the crystal's structure and ground state.", "r²SCAN can give a metal moments that are too large, or that the real one lacks, and can choose the wrong order."], "values": {"surface_energy_J_per_m2": 2.22, "work_function_eV": 4.22, "tensile_surface_stress_averaged_over_directions_N_per_m": 2.7, "outer_atoms_move_out_from_slab_middle_A": {"Fe": -0.16}, "moment_within_spheres_of_topmost_atoms_μB": {"Fe": 2.9}, "their_moment_within_spheres_in_the_crystal_μB": {"Fe": 2.51}}, "structure": {"cell": {"a": 6.413, "b": 3.565, "c": 7.626}, "sites": [["Ta", "4c", 0.0378, 0.25, 0.1627], ["Fe", "4c", 0.1351, 0.25, 0.5615], ["Ge", "4c", 0.2634, 0.25, 0.8643]], "relaxed_in": "r²SCAN", "starting_structure": "a calculated one from the Materials Project", "slab": {"atoms": 24, "thickness_A": 15.3, "surface_cell": {"a": 3.57, "b": 6.41, "gamma": 90.0}}}, "ground_state": {"method": "r²SCAN", "program": "dft", "energy_above_hull_meV_per_atom": 0, "magnetic_order": "antiferromagnetic"}, "notes_on_the_results": {"notes": ["The cut breaks 17.5 Fe–Ge (2.42 Å), 17.5 Ta–Fe (3.10 Å), 8.7 Fe–Fe (2.66 Å), 8.7 Ta–Ge (2.70 Å) and 8.7 Ta–Ta (3.09 Å) bonds per nm², for the two new faces together."]}, "run_times": {"this_property": ["The learned potential PET-OMat, first guess at the structure, which DFT may not use (12 atoms): 10 s on 4 vCPUs (AMD EPYC).", "The learned potential PET-OMat, screening and relaxations of candidate slabs, 3 runs (at most 96 atoms): from 43 s (1 face) to 3.4 min (13 faces) on 16 vCPUs, summing to 5.0 min.", "r²SCAN relaxation in a fixed cell, 3 runs (spin-polarised, cell with vacuum): from 77 s (24 atoms, 66 k-points, 6 steps) to 1.9 min (24 atoms, 55 k-points, 10 steps) on 16 vCPUs (Intel Xeon), summing to 5.0 min.", "r²SCAN single point, 6 runs (spin-polarised): from 58 s (12 atoms, 1,296 k-points) to 2.4 min (36 atoms, 96 k-points, cell with vacuum) on 16 vCPUs (Intel Xeon), summing to 9.1 min.", "Together these used 5.1 vCPU-hours.", "These runs were for 3 cuts of its faces together."]}}